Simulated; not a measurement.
{"formula": "GdB6", "space_group": "Pm-3m", "property": "the elastic constants, and the bulk, shear and Young's moduli", "method": {"name": "small strains, starting from the crystal as relaxed in r²SCAN", "program": "VASP 6.6.1", "run_in": "r²SCAN", "as_run": ["VASP strained the relaxed crystal, in r²SCAN."], "in_general": "The cell is strained slightly along each independent direction, its atoms are relaxed, and the elastic constants are read from the stresses, in the ground state's own method and magnetic order. The moduli are Hill's means for a dense polycrystal at 0 K. They say how a perfect crystal gives at first, and nothing of when it yields or breaks. Our DFT code, VASP or ABINIT gives the forces and stresses, and our own scripts fit the constants to them. Outside our DFT code they also relax the atoms, and they correct VASP's stress for its cutoff."}, "notes": ["VASP strained the relaxed crystal, in r²SCAN."], "caution": "Some of these results are doubtful; see the notes after them.", "values": {"bulk_modulus_in_GPa": 178, "shear_modulus_in_GPa": 102, "Young's_modulus_in_GPa": 257}, "structure": {"cell": {"a": 4.101}, "sites": [["Gd", "1a", 0, 0, 0], ["B", "6f", 0.1989, 0.5, 0.5]], "relaxed_in": "r²SCAN", "starting_structure": "a measured one from the Crystallography Open Database"}, "notes_on_the_results": {"notes": ["Elastic constants in GPa (atoms relaxed under strains of about 2%, averaged over magnetic domains): C₁₁ = 487, C₁₂ = 23.1, C₄₄ = 54.5.", "A polycrystal, by Hill's mean: bulk modulus 178 GPa, shear modulus 102 GPa, Young's modulus 257 GPa, Poisson's ratio 0.26. The crystal is so anisotropic that the mean is only a rough guide, since Reuss's and Voigt's bounds put the shear modulus between 78.6 and 125 GPa."]}, "run_times": {"this_calculation": ["The learned potential PET-OMat, finite-difference Hessian to precondition DFT's relaxation, 5 runs (14 atoms): 10 to 11 s each on 4 vCPUs (AMD EPYC), summing to 51 s.", "VASP, r²SCAN relaxation in a fixed cell for the elastic constants, 4 runs (14 atoms, 1,400 k-points, spin-polarised, 3 steps): 18 to 76 min each on 32 vCPUs, summing to 2.9 h.", "VASP, r²SCAN relaxation in a fixed cell for the elastic constants (14 atoms, 1,400 k-points, spin-polarised, 2 steps): 17 min on 16 vCPUs (Intel Xeon).", "Together these used 98 vCPU-hours."]}}